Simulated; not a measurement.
{"formula": "MoPt", "space_group": "Pmma", "property": "relaxed structure and ground state", "method": {"name": "PBE+D3", "program": "dft", "in_general": "The crystal is relaxed with density functional theory in a plane-wave PAW code, using PBE+D3, with spin. That is PBE, a GGA functional, with the D3(BJ) correction for dispersion forces. DFT starts from a learned potential's guess (PET-MAD or PET-OMat) where that lies near the starting structure, and from the starting structure too where the guess goes far. A few collinear magnetic orders are tried wherever a moment survives, and the relaxation keeps the starting symmetry unless such an order lowers it. All this is at 0 K, for perfectly ordered crystals, without zero-point energy, spin–orbit coupling or a Hubbard U."}, "structure": {"cell": {"a": 4.46, "b": 2.722, "c": 4.919}, "sites": [["Mo", "2e", 0.25, 0, 0.1631], ["Pt", "2f", 0.25, 0.5, 0.6642]], "relaxed_in": "PBE+D3", "starting_structure": "a calculated one from the Materials Project", "before_relaxation": {"space_group": "Pmma", "cell": {"a": 4.477, "b": 2.734, "c": 4.958}, "sites": [["Mo", "2e", 0.25, 0, 0.1618], ["Pt", "2f", 0.25, 0.5, 0.6627]]}}, "values": {"volume_Å3_per_atom": 14.93, "density_g_per_cm3": 16.18, "formation_energy_eV_per_atom": -0.348, "band_gap_eV": 0.0, "magnetic_order": "none"}, "notes_on_the_results": {"notes": ["Relaxed MoPt: space group Pmma, 4 atoms in the primitive cell, 14.93 Å³ per atom, 16.18 g/cm³", "Neighbours: Mo has 4 Mo (2 at 2.72 and 2 at 2.75 Å) and 8 Pt (4 at 2.75, 2 at 2.81 and 2 at 2.82 Å) [anticuboctahedron]. Pt has 4 Pt (2 at 2.72 and 2 at 2.75 Å) and 8 Mo (4 at 2.75, 2 at 2.81 and 2 at 2.82 Å) [anticuboctahedron].", "Formation energy: −0.348 eV per atom, from bcc Mo (space group Im-3m) and fcc Pt (space group Fm-3m).", "Magnetism: no moments. No lower state came from starting with parallel or opposed spins.", "Band gap (PBE+D3): none, so it is a metal. The density of states at the Fermi level, averaged over about 0.1 eV, is 0.82 per eV per atom."]}, "run_times": {"this_calculation": ["PBE+D3 single point, 17 runs: from 3 s (4 atoms, 144 k-points, spin-polarised) to 7 s (8 atoms, 256 k-points, spin-polarised, light settings) on 4 vCPUs (AMD EPYC), summing to 85 s.", "PBE+D3 relaxation (4 atoms, 600 k-points, 6 steps): 6 s on 4 vCPUs (AMD EPYC).", "PBE+D3 relaxation (4 atoms, 3,520 k-points, 6 steps): 10 s on 16 vCPUs (AMD EPYC).", "PBE+D3 single point with band energies (4 atoms, 672 k-points, bands at 570 k-points): 8 s on 4 vCPUs (AMD EPYC).", "s-dftd3, D3 dispersion energies at several volumes (4 atoms): 1 s on 4 vCPUs (AMD EPYC).", "Together these used 9.3 vCPU-minutes."]}}